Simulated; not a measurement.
{"material": "amorphous SiO₂/largely crystalline HfO₂ with an oxide layer of 50% Ga and 50% Lu", "family": "dipole layers between amorphous silica and largely crystalline hafnia", "design": {"dopant": "Ga", "codopant": "Lu", "share": 50}, "added_cations_1e14_per_cm2": {"Ga": 3.63, "Lu": 3.63}, "method": "Learned potentials made this structure. NEP89 quenched the two films, and PET-MAD relaxed them, and then, with every mass set to 25 u, melted the middle of the stack at 5000 K, held it at 3200 K for 4.5 ps, cooled it to 1400 K in 9 ps and then to 100 K, and relaxed it. r²SCAN at 500 eV (PAW, Γ point, dipole correction) then relaxed it for up to 12 steps, towards 0.12 eV/Å. Atoms tagged 0 stayed where the potentials put them, and those tagged 2 moved as one body. The undoped stacks' and crystalline oxides' values were calculated beforehand in the DFT code, with the same PAW files. A threshold shift is the vacuum step of a blank, which is the same stack with a layer of HfO₂, less this stack's.", "check_against_measurements": "This method missed its check: for six elements, differences between mean shifts were 0.32 V off, where 0.25 was allowed and predicting no change gives 0.44. That supports a large change's direction, and not its size. The other quantities are unchecked. No measured shift was compared for Ga. No measured shift was compared for Lu.", "limits": "There is no silicon channel, gate metal or fixed charge, and the layer was put at the interface by hand. The potentials have no explicit long-range electrostatics. PET-MAD's energies favour large dipoles more than r²SCAN's do, so it probably exaggerates differences between layers. The slab's free faces can set its gap. The melt's height is fixed by an assumed volume for each oxide, which the added thickness mostly repeats.", "note": "This is one small glass. Its step scatters from glass to glass by 0.6 to 1.2 V, depending on the layer, so only the mean of many is a prediction. A state's shares are as the DFT code divides it among the atoms, and another division would give other shares.", "zero_of_the_shifts": "The blank only adds HfO₂ to HfO₂, which should shift nothing, yet its vacuum step lies 0.26 ± 0.05 V from that of the stack with no layer, for an unknown cause. So the zero of these shifts is unsure by about that much, and those from the blank were mostly more negative than the measured ones.", "threshold_shift_of_all_cells_V": {"mean": 0.022, "standard_error": 0.071, "cells": 127, "mean_from_the_stack_with_no_layer": 0.288}, "r2SCAN": {"vacuum_step_hafnia_less_silica_eV": 0.221, "slab_gap_eV": 3.984, "highest_filled_state_shares": {"O": 0.95, "Si": 0.0, "Hf": 0.04, "Ga": 0.0, "Lu": 0.0}, "lowest_empty_state_shares": {"O": 0.67, "Si": 0.2, "Hf": 0.02, "Ga": 0.07, "Lu": 0.03}, "threshold_shift_V": -0.674, "largest_force_left_eV_per_angstrom": 0.655, "dopants": {"Ga": {"effective_coordination_number": 4.25, "oxygen_bond_angstrom": 1.871, "share_of_its_oxygens_on_Si": 0.54, "share_of_its_oxygens_on_Hf": 0.38}, "Lu": {"effective_coordination_number": 5.59, "oxygen_bond_angstrom": 2.194, "share_of_its_oxygens_on_Si": 0.55, "share_of_its_oxygens_on_Hf": 0.65}}, "Si_O_Si_bridges": 39, "oxygens_on_one_Si": 17, "O_O_bonds": 0}, "structure_from_the_learned_potentials": {"cell_angstrom": [10.5, 10.5, 29.0], "elements": "O O Si Si Si O O O Si O O Si O O Si O Si O Si Si O O O O O Si O Si O O O O Si O Si Si O O Si O O O O Si O O O O O O Si O O Si O O O O O O Si O Si O Si Si O O O Si Si O O O O O O O Hf O O Hf O Hf O Hf Hf O Hf O Hf Hf O O Hf O O O Hf O O O O O O Hf O O Hf O O Hf O O Hf O Hf O Hf O Hf Hf Hf O Hf O Hf O O O Hf O O O O O O O O O Hf O O Hf Ga Lu Ga Lu O O O O Ga O O Ga O Lu O O O O Lu O", "tags": "11100011100110011011101000011110000000100010011110101111001111101011100022111121112122111221121122212221122111211111211112212211121212112211111211111111111111111111", "positions_angstrom": [[5.233, 0.372, 11.098], [1.555, 10.198, 13.158], [8.318, 7.739, 13.749], [5.177, 0.056, 6.938], [10.236, 8.836, 7.324], [8.065, 0.122, 8.637], [0.874, 1.963, 12.34], [2.353, 0.501, 10.647], [5.774, 4.643, 14.624], [1.141, 4.42, 7.717], [4.697, 5.555, 5.757], [0.634, 3.29, 11.345], [7.098, 3.688, 14.588], [2.021, 5.082, 5.352], [1.091, 3.98, 6.151], [8.555, 6.745, 15.041], [7.275, 2.215, 13.977], [6.965, 6.523, 6.9], [8.965, 9.861, 9.778], [4.722, 4.009, 9.341], [1.281, 6.18, 9.701], [5.476, 10.496, 8.501], [8.158, 6.631, 9.381], [4.266, 1.364, 6.539], [8.49, 2.088, 6.908], [3.159, 6.142, 5.883], [2.283, 10.496, 5.567], [5.461, 1.101, 9.674], [1.158, 4.558, 12.275], [1.582, 2.892, 10.069], [3.637, 6.179, 11.713], [9.384, 10.019, 6.528], [2.674, 8.983, 6.081], [4.204, 9.258, 6.658], [2.622, 1.268, 6.551], [8.585, 3.684, 6.564], [8.774, 4.814, 7.745], [2.877, 6.382, 7.47], [2.474, 1.668, 9.548], [6.706, 0.15, 6.331], [2.934, 7.616, 5.199], [1.292, 8.655, 6.912], [0.19, 0.87, 15.314], [8.154, 0.487, 7.059], [1.854, 2.555, 5.972], [7.941, 8.858, 10.529], [3.254, 4.585, 9.222], [7.148, 1.029, 15.001], [5.357, 4.365, 10.766], [9.471, 7.399, 7.131], [3.224, 3.804, 15.846], [7.084, 4.106, 5.973], [6.105, 6.872, 11.009], [2.136, 0.866, 12.244], [6.223, 2.059, 12.686], [1.168, 6.342, 14.584], [10.009, 3.853, 5.718], [5.543, 4.683, 8.121], [4.954, 0.011, 13.884], [8.361, 6.987, 12.264], [7.662, 7.282, 10.801], [5.871, 5.68, 15.804], [4.979, 0.964, 12.624], [2.164, 1.002, 8.111], [5.151, 5.737, 11.692], [2.068, 5.464, 8.533], [9.657, 3.522, 10.845], [4.129, 2.239, 9.431], [9.327, 0.437, 10.948], [8.352, 6.4, 7.763], [6.032, 5.204, 6.647], [10.206, 9.215, 8.904], [9.491, 3.278, 22.156], [1.985, 10.139, 21.538], [7.66, 4.315, 20.137], [8.381, 3.956, 17.445], [5.151, 6.989, 18.481], [7.073, 9.605, 16.941], [3.428, 8.539, 21.986], [5.638, 1.638, 17.247], [8.308, 1.476, 17.423], [8.302, 10.183, 18.339], [10.07, 8.622, 23.801], [6.047, 3.532, 21.201], [2.016, 1.544, 23.462], [3.197, 1.502, 21.8], [1.479, 10.376, 16.46], [5.134, 5.53, 20.958], [3.86, 1.43, 18.35], [4.245, 3.321, 21.952], [8.802, 1.36, 21.952], [0.79, 10.367, 19.809], [0.805, 2.868, 17.899], [6.926, 4.695, 22.697], [6.153, 10.228, 20.862], [3.102, 5.399, 16.302], [9.882, 6.972, 21.915], [7.328, 7.685, 23.727], [6.053, 6.559, 22.776], [3.042, 8.078, 20.12], [9.996, 10.114, 21.661], [1.62, 3.494, 21.663], [2.097, 8.59, 23.616], [6.936, 2.08, 22.097], [1.508, 8.58, 15.612], [0.742, 6.865, 23.376], [1.839, 6.754, 21.677], [2.428, 1.717, 19.909], [6.77, 6.129, 19.413], [2.592, 4.969, 19.727], [2.008, 4.97, 23.685], [3.935, 8.621, 18.369], [2.36, 10.131, 18.369], [7.519, 1.07, 19.727], [5.493, 0.124, 15.835], [7.828, 6.728, 17.816], [8.836, 5.182, 21.917], [5.777, 4.516, 18.481], [0.748, 3.318, 19.767], [9.885, 4.26, 15.214], [9.08, 5.6, 16.612], [3.139, 5.115, 21.977], [0.628, 3.327, 23.357], [7.596, 9.055, 19.924], [8.498, 8.482, 22.322], [10.012, 1.362, 23.644], [1.143, 6.751, 19.608], [10.36, 5.126, 20.127], [10.358, 10.34, 17.894], [7.495, 10.275, 22.32], [3.928, 5.275, 18.233], [10.032, 5.153, 23.697], [8.68, 2.084, 13.18], [5.512, 8.33, 21.539], [7.566, 6.754, 21.249], [0.256, 8.458, 19.677], [4.058, 6.706, 23.038], [4.424, 10.463, 22.224], [3.508, 3.31, 17.407], [10.21, 1.632, 20.242], [7.004, 2.668, 18.36], [5.201, 2.271, 19.747], [2.536, 7.103, 17.97], [0.804, 10.212, 23.25], [1.662, 6.74, 16.341], [9.869, 2.509, 16.477], [1.867, 6.292, 11.418], [8.127, 2.218, 11.059], [4.677, 8.815, 16.453], [0.258, 6.218, 17.495], [3.5, 1.658, 12.598], [9.628, 8.777, 13.782], [0.846, 4.578, 14.17], [5.672, 5.336, 13.162], [6.578, 2.225, 9.623], [0.943, 8.101, 13.812], [3.37, 0.724, 16.37], [6.533, 7.624, 16.134], [4.846, 10.221, 19.177], [6.951, 8.445, 14.169], [4.524, 3.613, 14.899], [1.919, 3.359, 15.049], [9.973, 0.363, 13.363], [1.117, 7.72, 12.104]]}, "structure_after_r2SCAN": {"cell_angstrom": [10.5, 10.5, 29.0], "elements": "O O Si Si Si O O O Si O O Si O O Si O Si O Si Si O O O O O Si O Si O O O O Si O Si Si O O Si O O O O Si O O O O O O Si O O Si O O O O O O Si O Si O Si Si O O O Si Si O O O O O O O Hf O O Hf O Hf O Hf Hf O Hf O Hf Hf O O Hf O O O Hf O O O O O O Hf O O Hf O O Hf O O Hf O Hf O Hf O Hf Hf Hf O Hf O Hf O O O Hf O O O O O O O O O Hf O O Hf Ga Lu Ga Lu O O O O Ga O O Ga O Lu O O O O Lu O", "tags": "11100011100110011011101000011110000000100010011110101111001111101011100022111121112122111221121122212221122111211111211112212211121212112211111211111111111111111111", "positions_angstrom": [[5.357, 0.499, 11.028], [1.581, 10.234, 13.104], [8.387, 7.85, 13.707], [5.177, 0.056, 6.938], [10.236, 8.836, 7.324], [8.065, 0.122, 8.637], [0.92, 2.009, 12.229], [2.423, 0.494, 10.624], [5.79, 4.597, 14.485], [1.141, 4.42, 7.717], [4.697, 5.555, 5.757], [0.702, 3.321, 11.21], [7.051, 3.56, 14.728], [2.021, 5.082, 5.352], [1.091, 3.98, 6.151], [8.566, 6.74, 14.91], [7.501, 2.356, 13.757], [6.965, 6.523, 6.9], [8.976, 9.878, 9.777], [4.737, 4.008, 9.338], [1.296, 6.211, 9.679], [5.476, 10.496, 8.501], [8.167, 6.648, 9.371], [4.266, 1.364, 6.539], [8.49, 2.088, 6.908], [3.159, 6.142, 5.883], [2.283, 10.496, 5.567], [5.515, 1.175, 9.59], [1.231, 4.599, 12.105], [1.689, 2.907, 9.987], [3.701, 6.12, 11.85], [9.384, 10.019, 6.528], [2.674, 8.983, 6.081], [4.204, 9.258, 6.658], [2.622, 1.268, 6.551], [8.585, 3.684, 6.564], [8.774, 4.814, 7.745], [2.877, 6.382, 7.47], [2.528, 1.651, 9.528], [6.706, 0.15, 6.331], [2.934, 7.616, 5.199], [1.292, 8.655, 6.912], [0.344, 0.852, 15.155], [8.154, 0.487, 7.059], [1.854, 2.555, 5.972], [7.908, 8.9, 10.483], [3.286, 4.635, 9.238], [7.828, 0.914, 14.399], [5.389, 4.366, 10.753], [9.471, 7.399, 7.131], [3.31, 3.667, 15.547], [7.084, 4.106, 5.973], [6.086, 6.902, 10.933], [2.176, 0.894, 12.209], [6.326, 2.223, 12.582], [1.214, 6.413, 14.38], [10.009, 3.853, 5.718], [5.543, 4.683, 8.121], [5.239, 0.1, 13.715], [8.325, 7.085, 12.235], [7.642, 7.332, 10.767], [5.667, 5.63, 15.702], [5.091, 1.11, 12.532], [2.164, 1.002, 8.111], [5.225, 5.735, 11.68], [2.068, 5.464, 8.533], [9.796, 3.564, 10.541], [4.15, 2.259, 9.374], [9.32, 0.491, 10.911], [8.352, 6.4, 7.763], [6.032, 5.204, 6.647], [10.206, 9.215, 8.904], [10.024, 3.128, 21.868], [2.518, 9.988, 21.249], [8.121, 4.236, 19.844], [8.889, 3.95, 17.27], [5.619, 6.973, 18.152], [7.686, 9.402, 16.622], [3.96, 8.389, 21.698], [6.095, 1.367, 16.797], [8.741, 1.429, 17.016], [8.773, 10.156, 18.05], [10.602, 8.472, 23.513], [6.573, 3.372, 20.889], [2.548, 1.393, 23.174], [3.729, 1.352, 21.511], [1.779, 10.432, 16.219], [5.653, 5.4, 20.681], [4.294, 1.343, 17.922], [4.778, 3.17, 21.664], [9.335, 1.209, 21.664], [1.289, 10.197, 19.546], [1.392, 2.573, 17.617], [7.459, 4.544, 22.409], [6.678, 10.091, 20.577], [3.095, 5.232, 16.011], [10.414, 6.822, 21.627], [7.861, 7.535, 23.439], [6.586, 6.408, 22.488], [3.572, 7.912, 19.846], [10.529, 9.963, 21.373], [2.153, 3.344, 21.375], [2.629, 8.44, 23.328], [7.433, 1.883, 21.736], [1.813, 8.612, 15.376], [1.275, 6.715, 23.088], [2.372, 6.604, 21.389], [2.999, 1.619, 19.619], [7.146, 6.024, 19.217], [3.154, 4.873, 19.333], [2.541, 4.819, 23.397], [4.34, 8.606, 18.134], [2.801, 10.014, 18.071], [7.941, 1.022, 19.355], [6.274, -0.168, 15.422], [8.208, 6.637, 17.611], [9.368, 5.032, 21.629], [6.258, 4.509, 18.076], [1.341, 3.146, 19.48], [10.004, 4.279, 14.925], [9.469, 5.616, 16.416], [3.672, 4.965, 21.689], [1.16, 3.177, 23.069], [8.104, 8.979, 19.609], [9.031, 8.331, 22.034], [10.544, 1.212, 23.356], [1.673, 6.582, 19.32], [10.933, 4.94, 19.84], [10.771, 10.236, 17.721], [8.028, 10.125, 22.032], [4.392, 5.238, 17.723], [10.565, 5.002, 23.409], [8.825, 2.554, 12.869], [6.045, 8.18, 21.251], [8.102, 6.636, 20.975], [0.808, 8.295, 19.436], [4.59, 6.555, 22.749], [4.956, 10.312, 21.936], [4.012, 3.258, 16.996], [10.74, 1.502, 19.98], [7.398, 2.599, 17.958], [5.708, 2.344, 19.251], [3.013, 7.058, 17.616], [1.336, 10.062, 22.962], [1.965, 6.794, 16.06], [10.336, 2.594, 16.252], [1.967, 6.336, 11.37], [8.211, 2.353, 10.817], [5.098, 8.868, 16.243], [0.647, 6.202, 17.285], [3.562, 1.675, 12.546], [9.706, 8.85, 13.683], [0.996, 4.638, 13.974], [5.983, 5.357, 13.064], [6.57, 2.345, 9.422], [1.082, 8.288, 13.63], [3.49, 0.862, 16.071], [6.786, 7.416, 16.154], [5.274, 10.185, 18.97], [7.052, 8.629, 14.208], [4.473, 3.646, 14.408], [1.923, 3.251, 14.852], [9.863, 0.525, 13.342], [1.229, 7.814, 11.937]]}, "run_times": ["melt and quench of 2 cells with the learned potential PET-MAD, 64 runs (164 atoms): 2,019 to 6,539 s each on 4 vCPUs (AMD EPYC, Intel Xeon).", "r²SCAN relaxation, 128 runs (164 atoms): 152 to 1,283 s each on 16 vCPUs (AMD EPYC, Intel Xeon).", "HSE06 single point, 3 runs (164 atoms): 629 to 732 s each on 16 vCPUs (AMD EPYC)."]}